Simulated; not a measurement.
{"formula": "PbTe", "space_group": "Cmcm", "property": "refractive index and optical absorption", "method": {"name": "r²SCAN with spin–orbit coupling, by independent particles, with the shift that would give HSE06's gap without the coupling, and without excitons, local fields or phonons", "program": "dft", "known_error": "In our tests it missed 15 measured gaps of compounds of Tl, Pb or Bi by 0.4 eV on average, mostly too low, and eight refractive indices were 4% too high."}, "notes": ["Each transition is smeared by 0.1 eV, which limits how well an onset is placed.", "Local fields would lower the index and the absorption most for light polarised perpendicular to its layers. In our tests on four layered semiconductors, that index less the one within the layers was 0.2 to 0.6 too high, so a large birefringence may be half the real one, and a small one many times too small or of the wrong sign.", "The remaining notes are on the crystal's structure and ground state.", "The ground state's two gaps alone don't show whether spin–orbit coupling has inverted the bands.", "Without spin–orbit coupling, the gap in r²SCAN+rVV10 of a compound of Pb, Bi or Po can be far wider than the real one, as it is in PbTe and Bi₂Te₃.", "With spin–orbit coupling a gap in r²SCAN+rVV10 is usually too narrow, unless the bands are inverted, so it needn't be nearer the real one than the gap without."], "structure": {"cell": {"a": 4.529, "b": 12.696, "c": 4.702}, "sites": [["Pb", "4c", 0, 0.1312, 0.25], ["Te", "4c", 0, 0.3682, 0.25]], "relaxed_in": "r²SCAN+rVV10", "starting_structure": "a calculated one from the Alexandria database"}, "values": {"refractive_index_at_long_wavelengths": 5.03, "electronic_permittivity": 25.3, "refractive_index_at_589_nm": 4.65, "refractive_index_at_589_nm_by_polarisation": {"along a": 4.75, "along b": 4.6, "along c": 5.03}, "birefringence_at_long_wavelengths": 1.529, "birefringence_at_589_nm": 0.436, "abbe_number": null, "onset_of_direct_absorption_at_1_per_μm_eV": 0.72, "onset_above_band_gap_eV": 0.37, "onset_of_direct_absorption_at_10_per_μm_eV": 1.03, "direct_absorption_at_589_nm_per_μm": 86, "efficiency_of_an_ideal_solar_cell_0.5_μm_thick_by_direct_absorption_percent": 6.1}, "measured": ["Measured on PbTe (NaCl type, Fm-3m): electronic permittivity 32.8 (300 K).", "Measured on PbTe (Fm-3m): electronic permittivity 33 (approximate value).", "Measured on PbTe (Fm-3m): electronic permittivity 33 (300 K).", "Measured on PbTe (Fm-3m): refractive index 5.73 (extrapolated to infinite wavelength).", "Measured on PbTe (Fm-3m): refractive index 5.76 (at 8266 nm).", "Measured on PbTe (Fm-3m): refractive index 5.64.", "Measured on PbTe (Fm-3m): refractive index 5.5 (at 10600 nm, 298 K).", "Measured on PbTe (Fm-3m): refractive index 5.5 (infrared, over 3.5-40 um).", "Measured on PbTe (Fm-3m): refractive index 5.48 (at 18520 nm).", "Measured on PbTe (rock salt, Fm-3m): refractive index 5.7 (300 K).", "Measured on PbTe (Fm-3m): refractive index 5.5 (infrared)."], "ground_state": {"method": "r²SCAN+rVV10", "program": "dft", "energy_above_hull_meV_per_atom": 49, "magnetic_order": "none"}, "notes_on_the_results": {"notes": ["Every transition is moved up by 0.16 eV, which without the coupling would make the least direct gap 1.40 eV, as in HSE06. The coupling narrows r²SCAN's least direct gap by 0.73 eV, to 0.51 eV, which the shift makes 0.67 eV. It narrows r²SCAN's band gap by 0.68 eV, and the same change turns the 1.03 eV in HSE06 into 0.35 eV.", "Some polarisation reaches 1 per μm at 0.67 eV, and at 0.88 eV all of them do, a spread of 0.21 eV. By axis, it is first reached at 0.67 eV along a, 0.88 eV along b and 0.75 eV along c.", "Up to 8 eV, the mean ε₂, smoothed by 0.1 eV, has peaks of 41 at 2.0 eV and 4.1 at 7.6 eV.", "Light of 589 nm lies above the direct gap, so the index there is the real part of a complex one, which we haven't tested and which can change fast with the wavelength. The mean index doesn't rise from 656 nm to 486, where it is 5.99 and 3.27, so it has no Abbe number.", "Sunlight (AM1.5G) offers 67.8 mA/cm² above the band gap of 0.35 eV, of which a film 500 nm thick on a mirror, with no reflection at its front, absorbs 58.9 by direct transitions. With only the radiative loss of a perfect absorber with that gap, a film's efficiency would be 6.1%.", "Without the coupling, by the same functional and shift, absorption would reach 1 per μm at 1.44 eV, which is 0.41 eV above its band gap of 1.03 eV; the spread between polarisations would be 0.15 eV; at 589 nm the absorption would be 63 per μm and the index 7.06; a film's efficiency would be 21.1%.", "The remaining notes are on the crystal's structure and ground state.", "The crystal lies 49 meV per atom above another structure of this formula, a measured one (COD 9011358) in space group Fm-3m."]}, "run_times": {"this_property": ["r²SCAN single point, 2 runs (4 atoms): 5 s (75 k-points) and 9 s (270 k-points) on 4 vCPUs (AMD EPYC).", "r²SCAN single point with band energies, 4 runs (4 atoms, 200 k-points): from 7 s (bands at 25 k-points) to 12 s (bands at 71 k-points) on 4 vCPUs (AMD EPYC), summing to 41 s.", "HSE06 single point with band energies, 2 runs (4 atoms, 144 k-points): 12 s (bands at 11 k-points) and 12 s (bands at 1 k-point) on 16 vCPUs (AMD EPYC).", "r²SCAN+SOC single point with band energies (4 atoms, 120 k-points, with a search for the band edges over many further k-points): 6 s on 16 vCPUs (AMD EPYC).", "r²SCAN+SOC ground state and band symmetries (4 atoms, 6×6×6 k-mesh): 26 s on 16 vCPUs (AMD EPYC).", "r²SCAN+SOC single point with independent-particle optics (4 atoms, 540 k-points, 14,580-point k-mesh for the optics, 108 bands): 9.1 min on 16 vCPUs (AMD EPYC).", "r²SCAN single point with independent-particle optics (4 atoms, 540 k-points, 14,580-point k-mesh for the optics, 54 bands): 53 s on 16 vCPUs (AMD EPYC).", "r²SCAN single point with independent-particle optics (4 atoms, 240 k-points, 120-point k-mesh for the optics, 54 bands, k·p interpolation between the k-points): 33 s on 4 vCPUs (AMD EPYC).", "Together these used 3.0 vCPU-hours."]}}